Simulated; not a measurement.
{"material": "amorphous Ge₅₀Se₂₇Te₂₃", "nominal_atomic_percent": {"Ge": 50.0, "Se": 27.0, "Te": 23.0}, "how_its_cells_were_made": "A learned potential (a NEP) cooled 6 melts of about 100 atoms (starting temperature 1200 K) at 0.7 K/ps, under 0.3 GPa, and another, PET-MAD, annealed them. VASP, in r²SCAN+rVV10 without spin, then relaxed each glass's atoms and volume at 0 K. The melts were cooled under a load, which was chosen to bring six trial glasses near their measured densities. So fast a quench leaves more disorder than a real glass has, and the composition may really crystallise or unmix.", "cell": "Number 5 of 6. One cell's values scatter about the glass's.", "atoms_in_the_cell": {"Ge": 50, "Se": 27, "Te": 23}, "structure": {"method": "A learned potential's quench, last relaxed in r²SCAN+rVV10 by our DFT code.", "cubic_cell_side_angstrom": 14.124, "positions_angstrom": {"Ge": [[10.41, 12.24, 12.23], [8.24, 4.64, 0.1], [3.84, 9.13, 7.79], [6.32, 7.68, 0.36], [13.89, 10.52, 9.59], [4.49, 1.83, 0.39], [10.26, 9.74, 12.33], [12.53, 13.19, 6.66], [7.78, 1.8, 7.95], [14.03, 12.96, 10.14], [2.11, 1.18, 13.62], [10.6, 3.0, 10.46], [7.66, 9.5, 12.06], [10.32, 11.08, 9.33], [8.67, 5.35, 7.07], [1.71, 13.13, 2.91], [1.75, 10.59, 7.97], [13.54, 6.11, 11.63], [5.09, 10.34, 6.06], [2.05, 5.04, 4.48], [12.58, 9.18, 6.6], [0.11, 1.99, 4.84], [0.4, 8.36, 2.04], [8.76, 13.72, 11.05], [1.23, 7.7, 10.99], [13.98, 11.25, 0.01], [12.72, 5.88, 9.21], [2.39, 5.03, 7.49], [4.79, 2.76, 2.75], [4.37, 3.05, 10.9], [2.84, 6.21, 1.29], [6.92, 9.95, 2.95], [4.38, 6.69, 7.39], [11.67, 5.21, 12.99], [9.55, 7.24, 3.79], [6.25, 3.63, 4.94], [12.49, 5.82, 5.58], [5.85, 3.16, 8.87], [6.56, 8.7, 5.04], [6.43, 11.24, 9.32], [2.76, 4.8, 10.11], [12.2, 0.23, 2.28], [13.14, 2.16, 10.15], [10.43, 1.19, 0.06], [1.41, 0.68, 9.22], [10.74, 10.7, 1.93], [0.76, 12.95, 5.68], [11.26, 3.84, 2.16], [5.59, 12.99, 2.24], [4.76, 10.66, 2.18]], "Se": [[8.71, 8.29, 5.93], [1.15, 9.99, 11.57], [5.3, 3.6, 13.06], [2.61, 3.79, 2.37], [4.59, 9.9, 9.93], [7.2, 7.02, 12.4], [10.06, 5.22, 11.22], [0.43, 6.44, 0.6], [12.34, 3.07, 13.68], [0.41, 1.16, 2.44], [12.14, 14.01, 8.93], [3.37, 6.78, 11.39], [8.81, 13.84, 8.66], [8.12, 9.12, 1.1], [8.23, 9.59, 9.44], [5.21, 6.73, 5.11], [2.16, 7.4, 3.52], [6.28, 0.18, 0.4], [13.84, 4.37, 3.94], [12.93, 12.0, 2.39], [0.62, 10.43, 5.77], [2.43, 13.07, 7.57], [3.49, 10.65, 4.23], [7.54, 12.18, 3.53], [11.63, 9.17, 10.43], [9.72, 3.2, 8.13], [11.8, 9.43, 0.02]], "Te": [[6.47, 5.64, 1.95], [3.35, 0.63, 11.15], [6.45, 12.64, 11.5], [10.2, 4.73, 4.67], [8.59, 2.02, 11.94], [6.34, 12.39, 7.01], [4.03, 0.31, 3.83], [11.63, 0.99, 4.98], [8.87, 2.49, 1.85], [12.84, 13.34, 12.56], [12.15, 8.24, 4.01], [7.69, 1.38, 5.39], [2.39, 12.7, 0.21], [4.07, 9.17, 0.18], [0.85, 3.93, 11.74], [4.25, 2.89, 6.79], [10.67, 6.98, 7.97], [13.32, 3.67, 7.95], [9.37, 12.63, 0.48], [10.72, 11.19, 6.49], [0.74, 7.37, 8.39], [6.39, 5.78, 9.01], [10.45, 6.22, 0.93]]}}, "density": {"method": "The volume that VASP's r²SCAN+rVV10 gave after the learned potential's quench.", "known_error": "It was about 4% under the measured density in 32 chalcogenide glasses and films.", "g_per_cm3": 5.13}, "thermal_conductivity": {"method": "Calculated by the harmonic theory of Allen and Feldman, in r²SCAN+rVV10 without spin, by our plane-wave PAW DFT code. That relaxed the cell's atoms again at its volume, to 0.003 eV/Å, and found its force constants by perturbation theory, at 300 eV and Γ. They were interpolated to 4×4×4 wavevectors, with the long-ranged forces of the Born charges. A mode's diffusivity sums its couplings to the others by the heat flux, and we gave that sum's delta function a Gaussian's standard deviation of 0.37 meV, which is four spacings of the lower half of the modes. The modes have Bose–Einstein statistics, and the structure is frozen at every temperature. Anharmonicity, the long free paths of sound waves, any electrons' heat and a film's interfaces are left out.", "known_error": "It usually reads low, and it failed its check on changes. For about 35 chalcogenide glasses and films at room temperature, it gave a median of about 0.75 of the measured value, and 0.6 to 1.15 for eight in ten. Most bulk selenides read about 0.7, as did Ge₂Sb₂Te₅, the best-measured film, while one laboratory's films and two Te-rich glasses mostly read high. It followed the changes among bulk Ge–Ga–Se glasses, but among like tellurides it did worse than assuming none. Other temperatures are unchecked, and many such glasses soften or crystallise below 600 K.", "at_300_k_w_per_m_k": 0.187, "along_x_y_and_z_at_300_k_w_per_m_k": [0.188, 0.186, 0.185], "by_temperature_w_per_m_k": {"100 K": 0.169, "150 K": 0.179, "200 K": 0.183, "250 K": 0.185, "300 K": 0.187, "400 K": 0.188, "500 K": 0.188, "600 K": 0.189}}, "dielectric_response": {"method": "Perturbation theory in r²SCAN+rVV10 by our DFT code, on one shifted k-point, with the ions' part from the harmonic modes at Γ. One soft mode can dominate that part in a cell.", "known_error": "These weren't checked against measurements, and defect levels in a quenched cell's gap can inflate them. In 99 chalcogenide cells the electronic constant was a median 6% above that of a method in VASP, and the static one 9%. In this cell, the program warned that the k-points may be too few for this response.", "electronic_dielectric_constant": 15.2, "static_dielectric_constant": 26.8, "mean_born_charges_e": {"Ge": 1.95, "Se": -2.16, "Te": -1.69}}, "run_times": ["r²SCAN+rVV10 relaxation, perturbation theory with a field and Allen–Feldman sums in our DFT code (100 atoms): 1,025 s on 16 vCPUs (AMD EPYC)."]}